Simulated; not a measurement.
{"formula": "CuCr2Se4", "space_group": "Fd-3m", "property": "electric field gradients and quadrupole couplings", "method": {"name": "r²SCAN", "program": "dft", "known_error": "In our tests on 74 crystals, none a known magnet or with a U, 83 quadrupole couplings lay typically 10% from the measured ones, but small ones can be far off, and in four salts with nearly degenerate d orbitals Fe's Mössbauer splittings were mostly 1.6 to 3 times too large."}, "notes": ["The gradients are for atoms at rest. Vzz is the tensor's principal value of largest size. A coupling is the size of eQVzz/h, for the isotope's tabulated quadrupole moment Q (Stone, IAEA, INDC(NDS)-0833, 2021).", "The gradients are those of the magnetic state, whose order, uneven filling of the orbitals or slight distortion can give a site a gradient or an asymmetry that the structure's symmetry forbids. Where it makes a site's atoms differ, the largest is given. An NQR line leaves out the hyperfine field of that order, which would split it.", "The remaining notes are on the crystal's structure and ground state.", "Without a U, r²SCAN can turn an insulating sulfide or selenide with moments into a metal, as r²SCAN did GaV₄S₈ in our tests, though most such metals had no gap in HSE06 either.", "r²SCAN can give a metal moments that are too large, or that the real one lacks, and can choose the wrong order."], "caution": "Some of these results are doubtful; see the notes after them.", "structure": {"origin_choice": 2, "cell": {"a": 10.375}, "sites": [["Cu", "8a", 0.125, 0.125, 0.125], ["Cr", "16d", 0.5, 0.5, 0.5], ["Se", "32e", 0.2571, 0.2571, 0.2571]], "relaxed_in": "r²SCAN", "starting_structure": "a measured one from the Crystallography Open Database"}, "values": {"sites": {"Cu": {"Vzz_1e21_V_per_m2": 0.0}, "Cr": {"Vzz_1e21_V_per_m2": -0.27, "asymmetry": 0.0, "Vzz_axis": "along ⟨111⟩", "isotope": "53Cr", "quadrupole_coupling_size_MHz": 0.97, "highest_NQR_line_MHz": 0.485}, "Se": {"Vzz_1e21_V_per_m2": 1.99, "asymmetry": 0.0}}}, "ground_state": {"method": "r²SCAN", "program": "dft", "energy_above_hull_meV_per_atom": 0, "magnetic_order": "ferromagnetic"}, "notes_on_the_results": {"notes": ["Among the atoms of Cr, Vzz lies along 4 different directions.", "By Löwdin's projections, Cr's d orbitals hold 4.77 electrons, and dxy + dx²−y² − (dxz + dyz)/2 − dz² is −0.04, with z along the axis of Vzz. These counts move charge from anions to cations, so they compare only between sites with like neighbours, and to about 0.03 electron. A positive imbalance makes Vzz more positive, but uneven p orbitals, which aren't counted, often outweigh it.", "At Se, a coarser mesh of k-points may change the gradient by up to a quarter, or by 0.04 × 10²¹ V/m² where it is small."]}, "run_times": {"this_property": ["r²SCAN single point with electric field gradients (14 atoms, 9×9×9 k-mesh, spin-polarised): 28 s on 16 vCPUs (AMD EPYC).", "r²SCAN single point with electric field gradients (14 atoms, 7×7×7 k-mesh, spin-polarised): 49 s on 4 vCPUs (AMD EPYC).", "r²SCAN single point (14 atoms, 7×7×7 k-mesh, spin-polarised): 68 s on 4 vCPUs (AMD EPYC).", "Together these used 15 vCPU-minutes."]}}